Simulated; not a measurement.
{"film": "Rh", "face": "Rh(111)", "precursor": "Rh(EtCp)(chd)", "co_reactants": ["N2H4"], "abbreviations": {"EtCpH": "1-ethylcyclopentadiene, C7H10", "EtCp": "ethylcyclopentadienyl, C7H9", "chd": "1,3-cyclohexadiene, C6H8", "C6H6": "benzene, C6H6"}, "about": "A calculated cycle of thermal atomic layer deposition (ALD), in growth on one face of the film itself, so it says nothing of nucleation on another material. Its values are calculated, and use a measurement only where they say so. The precursor and the process may never have been tried, and volatility wasn't calculated. * marks an adsorbed species, (g) a gas and (s) a solid. Formulas show which atoms are joined, and no multiple bonds.", "caveat": "In rev-vdW-DF2's tests of this slab with Cl, CO and an adatom, a finer k-mesh than the energies' moved an energy of adsorption by up to 0.01 eV (0.6%), a wider cell (where the site was the same) by 0.04 eV (2.1%), and more held layers by 0.06 eV (3.0%), where the percentages are of those energies' mean size. The clean slab has no moment in rev-vdW-DF2, but r²SCAN+rVV10 has a magnetic state that is 3 meV an atom lower, which isn't used.", "series": ["Thermal ALD on Rh(111) with N2H4, in which the metal's precursor changes", "Thermal ALD on Rh(111) from Rh(EtCp)(chd), in which the co-reactant changes", "Thermal ALD from Rh(EtCp)(chd) and N2H4, in which the film or its face changes"], "conditions": "Rh(EtCp)(chd) at 10 Pa for 2 s, then N2H4 at 100 Pa for 10 s, each followed by 5 s in vacuum.", "method": {"slab": "The slab was cut from the crystal at rev-vdW-DF2's lattice (a = 3.811 Å), and is 6.6 Å thick, with its lowest 50% of atoms held.", "dft": "Plane-wave PAW DFT in our DFT code. Each adsorbed fragment and each step was calculated alone on a slab about 11 to 14 Å wide. Learned potentials proposed poses and paths, and rev-vdW-DF2 gave the structures and the adsorbates' harmonic vibrations. r²SCAN+rVV10, optB88-vdW and RPBE are single points on those. optB88-vdW is close kin to rev-vdW-DF2, so their agreement shows little. RPBE has no dispersion, and can leave a molecule unbound on those structures, which acts as a false barrier to its landing, so its kinetics means little for bulky precursors.", "network": "The steps were listed by rule: the loss of each ligand, the scissions of small fragments, chosen transfers of H and of ligands, and the ways to volatile products. A step outside that list may be faster. A metal complex or silane that any of our cycles doses is taken only in the pose in which it lands, even where a step makes it on the face. Some have a form that is lower by 0.2 to about 2 eV, so such a step can be far too slow. A larger ligand breaks down only by the one or two routes that a rough search with the learned potential PET-MAD found easiest, and takes H in one order. That choice matters: for one Ru precursor, adding other cycles' carbon fragments cut the growth 7 to 600 times, and the precursor's own deposition thousands of times.", "rates": "Harmonic transition-state theory, on the adsorbates' own modes less a saddle's lowest, with those under 50 cm⁻¹ raised to that, and ideal gases with their full entropy. There's no tunnelling, and equivalent paths count once. Diffusion and a molecule's landing in its adsorbed state are assumed to have no barrier. An atom joins or leaves a solid, with no barrier, as a bare adatom. On a flat face a lone one usually lies well above the solid, so the last ligand may leave more easily at a real step or island. A metal atom can also do so with one of the face's O, as at a kink, and in a further run with one halogen. Either can give etching, which may or may not be real. Where DFT's layers of a compound film's own elements, or of Al or Zn, gather into islands, atoms also pass straight between those and the solids, which can speed etching as well as growth, though a step's values are a lone adatom's. Other atoms first have to leave theirs.", "simulation": "Our own mean-field rate equations, with 15 sites a nm² and nothing fitted to measurements, ran from the clean face for up to 100 cycles. Residues can go on building up for thousands, so even a growth that isn't marked as still changing may later fall, or stop. By-products never return, one with a metal, Si or B but no C or H leaves no faster than its vapour pressure in that functional allows (where it isn't also a reactant, and the calculated solids and 100 Pa of O2 can make it up; RPBE's is often many powers of ten above the others', and can give false etching), and the face keeps its structure. In a cycle, residues stay on top and block the face, and a solid that their chemical potentials favour is only noted. The precursor was also run by itself, on the steps that all its cycles on this face share, and once more with its metal's carbides, nitrides, oxides and phosphides free to grow and one atomic layer of the film within reach. Any carbon of its own can also become graphite, with no barrier, in a third such run, and in no other. In those three its own O, and its N except on a nitride, are crowded as its other fragments are. No other solid has a surface of its own, so the model can miss the growth of an oxide that ends a real window. The cycles ended sooner only where they repeated exactly, or were very slow to integrate. Any others are marked as still changing if their deposit varied by over 5% plus 0.005 atoms a nm² in the last 30, unless they swing. A swing's mean can depend on the time steps. Bare foreign adatoms that are under 1e-20 a site name no solid, unless the face also holds islands of them, or bare carbon chains.", "crowding": "A fragment's binding weakens as in DFT's layers of it, or of one with the same two or more atoms other than H, and steeply beyond the densest, which a small cell can make too sharp for a large ligand. Any other, and NH3, is raised by the layer's spreading pressure times its van der Waals footprint, and if it's volatile by at most its binding. Any attraction in DFT's layers is left out, unless single atoms gather into islands. A gas with a calculated vapour pressure counts as volatile above 1e-4 Pa, a sharp switch that can itself start or stop the growth. Only this cycle's own layers lend their curves, so another cycle on this face may crowd the same fragment differently. A molecule that may lie on top of the layer takes almost no room, so one that evaporates slowly can pile up past a layer. A metal complex's saddle is raised as its reactants are, and any other by the mean of its two sides. There are no hydrogen bonds between unlike species, so NH3 and H2O are hindered too much. In 5678 of our rev-vdW-DF2 calculations of a fragment or a saddle in a layer of another, made after this rule was chosen, the mean rise was 0.52 eV, and 0.80 eV by this rule, whose mean error was 0.50 eV (77% of the rises' mean size). 40% of those layers were of O, CO, Cl or F, and 75% on pure metals. A full layer can jam, since a step's products need their whole size in it, which can give a false lack of growth. Growth can be very sensitive to those sizes: making one residue 7% smaller cut one cycle's a hundredfold, and giving fragments that differ only in H their own sizes, in place of one, moved some onsets by over 200 K, in several functionals alike. The model also assumes that H crowds only H, that bare metal atoms crowd only each other, that a co-reactant's own O, N, halogen, Si, B, Al or Zn species crowd only each other (but for O beside a halide or oxide precursor), and that all the rest crowd each other. In DFT's layers those groups do crowd each other. The assumption stands in for a real layer's defects and for reactions on top of it, so the groups' amounts can add up to more than a real face holds. One further run has a single group. Where a layer was calculated in two cells, and its lone fragment binds more strongly in the wider one than in the narrower, that gain is left out, as is any smaller repulsion."}, "checks_against_measurements": ["This model missed our pass mark against published processes (70% of each outcome right, and temperatures within 50 K, better than guessing their median and 75% in order). So did an earlier version, whose cases guided its changes. It ran at its own doses, on flat faces, and is fitted to no case, but wasn't built blind to any. Growth counted, self-limited or not, at any temperature that the paper tried, unless one foreign solid stayed favoured. The figures are rev-vdW-DF2's. Its new cases are too few for a pass. Of 6 processes that grew the metal, it grew it in 3, but all of those are just old cases with one more dose. In 6 that grew an oxide or a nitride, it grew no metal, but nothing else either. For 7 precursors, its temperatures of decomposition were a mean 219 K from the published ones (42% of the absolute temperature; +162 K with its sign), or 120 K (23%; +40 K) if their carbon can become graphite, against 85 K for guessing their median. Many of the published ones are only upper bounds, and one is disputed. On the old cases, which are no test of the changes, it grew the metal in 19 of the 24 that did (RPBE in 4, and rev-vdW-DF2 in 2 if every adsorbate crowds every other), and wrongly in 3 of the 11 that didn't. It was off by 78 K (16%; +58 K) in 18 lowest reported temperatures of growth, against 47 K for guessing, and by 267 K (50%; +255 K) in 8 of decomposition, or 126 K (24%; +37 K) with graphite, against 86 K. Temperatures outside 50 to 650 °C count as those ends, and without graphite 9 of the 15 precursors didn't decompose below 650 °C. Most of the processes that grew the metal burn the ligands of Ru, Rh or Ir, and none confirms the model's growth from a chloride, or of a silicide or an aluminide.", "Against the tabulated enthalpies of 26 whole reactions of 12 precursors (halides, carbonyls and RuO₄), for each molecule of precursor, the mean absolute error was 1.57 eV (47% of the mean size) in rev-vdW-DF2, 1.59 (47%) in r²SCAN+rVV10, 1.94 (57%) in optB88-vdW and 1.76 (52%) in RPBE. Every one was too far uphill in every method, so the methods' spread doesn't show this error. VASP repeated three of them in all but RPBE, and was a further 0.05 to 0.36 eV uphill (2% to 13% of the error). In rev-vdW-DF2, 93 differences between them of over 0.3 eV (5.1 on average) were 15% off, and 95% had the right sign. So rev-vdW-DF2 missed our pass mark (0.5 eV and 15%). For 3 that burn two precursors' ligands, the mean absolute error was 5.53 eV (8.9% of the mean size) in rev-vdW-DF2, 4.46 (7.1%) in r²SCAN+rVV10, 5.67 (9.1%) in optB88-vdW and 4.88 (7.8%) in RPBE. So rev-vdW-DF2 missed our pass mark (the same).", "Against 15 barriers of small molecules on Ru, Rh, Ir and NiAl, derived from measurements (three are those of functionals that match molecular beams, one of them RPBE), the mean absolute error was 0.41 eV (46% of the mean size) in rev-vdW-DF2, 0.50 (55%) in r²SCAN+rVV10, 0.35 (39%) in optB88-vdW and 0.16 (18%) in RPBE. On average rev-vdW-DF2 put the 7 from the gas 0.56 eV (77%) too low, the 5 splittings on the surface 0.29 eV (31%) too low and the 3 recombinations 0.28 eV (22%) too high. In rev-vdW-DF2, 29 differences between them of over 0.2 eV (0.87 on average) were 58% off, and 86% had the right sign. So rev-vdW-DF2 missed our pass mark (0.2 eV and 25%, with differences under 50% off and 85% right in sign). RPBE met it. Trends between faces are barely tested. No measured case had a halogen, a precursor or a large ligand, or was on Mo or a silicide.", "Against 9 binding energies of H, O and small molecules on Ru, Rh and Ir, derived from measurements, the mean absolute error was 0.33 eV (29% of the mean size) in rev-vdW-DF2, 0.49 (43%) in r²SCAN+rVV10, 0.33 (29%) in optB88-vdW and 0.29 (25%) in RPBE. In rev-vdW-DF2, all of them were too strong. RPBE's error is mostly that of NH₃ and two alkanes, which it binds too weakly or not at all. In rev-vdW-DF2, 7 differences between them of over 0.2 eV (0.61 on average) were 25% off, and 100% had the right sign. So rev-vdW-DF2 missed our pass mark (0.2 eV and 25%, with differences under 50% off and 85% right in sign). Trends between faces are barely tested. No measured case had a halogen, a precursor or a large ligand, or was on Mo or a compound."], "this_network": {"fragments": 87, "steps": {"with a saddle": 114, "with an estimated top": 2}, "layers": 13}, "how_steps_are_given": "Each functional's list is the reaction energy and the barrier (electronic, in eV), and log10 of the rate constant per second at 200, 300 and 400 °C. All are for the bare face, and count from reactants that lie apart, so crowding changes them. A rate is the constant times each reactant's coverage, and a landing's is for one site at its dose's pressure. The bonds and the prefactor are rev-vdW-DF2's, and the prefactor goes with the electronic barrier at 300 °C. The lists of fastest steps rank only scissions, chosen transfers and desorption, and not additions or most other reverse steps, which may be faster.", "cycle": {"simulation": "rev-vdW-DF2's at 375 °C", "outcome": "self-limited growth", "its last cycle's balance for each Rh atom, to two figures, without traces but with side reactions, which an endless supply of gas can make huge": "Rh(EtCp)(chd)(g) + 670 N2H4(g) → Rh(s) + 0.24 C6H6(g) + 180 NHNH(g) + 12 HCN(g) + 1200 H2(g) + 490 N2(g) + 0.26 NH3(g)", "route": "One closed route along that cycle's net flows, for one unit of Rh. Others run beside it, so its net reaction needn't be the balance.", "net": {"reaction": "Rh(EtCp)(chd)(g) + 13/2 N2H4(g) → Rh(s) + 13 HCN(g) + 15 H2(g)", "electronic energy, and free energy at 200, 300 and 400 °C with each gas at 1 bar, in eV": {"rev-vdW-DF2": [15.7, -2.3, -5.18, -8.12], "r²SCAN+rVV10": [17.89, -0.1, -2.99, -5.92], "optB88-vdW": [14.3, -3.69, -6.58, -9.51], "RPBE": [13.07, -4.92, -7.81, -10.74]}, "agreement": "The functionals agree on the sign at 300 °C, where they differ by up to 4.82 eV, or 85% of its mean size.", "by_other_methods": {"about": "Enthalpy at 298 K, partly from measurement. The gases and the solid's free atoms are in each method, in Gaussians, with rev-vdW-DF2's vibrations. The atoms condense by their elements' measured enthalpies of sublimation (CRC Handbook, 2000), and a compound forms from its elements in rev-vdW-DF2. It has no spin–orbit coupling, whose lowering of a heavy atom would put deposition further downhill. No rate or simulation uses it. Against the tabulated enthalpies of 12 reductions of gaseous halides and oxides by H₂, the mean absolute error was 0.46 eV (20% of the mean size) in ωB97M-V, 0.55 (23%) in ωB97M(2) and 0.35 (15%) in CCSD(T). So ωB97M-V missed our pass mark (0.5 eV and 15%). On the 26 reactions by which the slabs' methods were checked, the mean absolute error was 0.72 eV (21% of the mean size) in ωB97M-V, 0.85 (25%) in ωB97M(2) and 0.32 (9.4%) in CCSD(T). On the 3 that burn ligands, the mean absolute error was 1.68 eV (2.7% of the mean size) in ωB97M-V, 1.68 (2.7%) in ωB97M(2) and 0.32 (2.1%) in CCSD(T) (on the 1 that gave a value). No scored case had Rh or Ir.", "enthalpy_at_25_°C_eV": {"CCSD(T)": 9.27, "ωB97M-V": 10.86, "ωB97M(2)": 10.27}}}, "doses": [{"dose": "Rh(EtCp)(chd)", "sum": "Rh(EtCp)(chd)(g) → Rh(s) + 5/3 CCHCHC(C)CHC* + 1/3 CCHCHC* + 17/3 H2(g)", "steps": [{"step": "Rh(EtCp)(chd)(g) → Rh(EtCp)(chd)*", "rev-vdW-DF2": [-1.5, 0.0, 3.7, 3.6, 3.6], "r²SCAN+rVV10": [-1.91, 0.0, 3.7, 3.6, 3.6], "optB88-vdW": [-1.52, 0.0, 3.7, 3.6, 3.6], "RPBE": [0.54, 0.54, -6.9, -5.8, -5.0]}, {"step": "Rh(EtCp)(chd)* → Rh(cyclo[C(CHCH3)CHCHCHCH])(chd)* + H*", "rev-vdW-DF2": [-2.14, 0.36, 10.4, 10.8, 11.2], "r²SCAN+rVV10": [-2.43, 0.32, 10.8, 11.2, 11.5], "optB88-vdW": [-2.07, 0.45, 9.4, 10.1, 10.5], "RPBE": [-0.86, 0.55, 8.3, 9.1, 9.7], "bonds_at_the_saddle": "C–H 1.43 Å", "log10_prefactor": 14.0}, {"step": "Rh(cyclo[C(CHCH3)CHCHCHCH])(chd)* → Rh(chd)* + cyclo[C(CHCH3)CHCHCHCH]*", "rev-vdW-DF2": [-0.38, 6.9, 8.1, 8.9], "r²SCAN+rVV10": [-0.34, 0.6, 6.9, 8.1, 8.9], "optB88-vdW": [-0.37, 0.62, 6.8, 8.0, 8.8], "RPBE": [-1.04, 0.57, 7.3, 8.4, 9.1], "bonds_at_the_saddle": "Rh–C 3.06 Å", "log10_prefactor": 13.4}, {"step": "Rh(chd)* → Rh(cyclo[CH2CHCHCHCHCH])* + H*", "rev-vdW-DF2": [-0.45, 0.58, 6.8, 7.7, 8.3], "r²SCAN+rVV10": [-0.64, 0.51, 7.5, 8.3, 8.8], "optB88-vdW": [-0.33, 0.63, 6.2, 7.2, 7.9], "RPBE": [0.3, 1.04, 1.8, 3.5, 4.8], "bonds_at_the_saddle": "C–H 1.18 Å", "log10_prefactor": 12.7}, {"step": "Rh(cyclo[CH2CHCHCHCHCH])* → Rh* + cyclo[CH2CHCHCHCHCH]*", "note": "Its top is the highest of several saddles.", "rev-vdW-DF2": [-0.04, 0.8, 4.4, 5.8, 6.9], "r²SCAN+rVV10": [-0.05, 0.88, 3.5, 5.1, 6.2], "optB88-vdW": [-0.01, 0.79, 4.4, 5.9, 6.9], "RPBE": [0.1, 0.73, 5.1, 6.4, 7.3], "bonds_at_the_saddle": "Rh–C 2.10 Å", "log10_prefactor": 12.8}, {"step": "cyclo[C(CHCH3)CHCHCHCH]* → cyclo[C(CHCH2)CHCHCHCH]* + H*", "rev-vdW-DF2": [-0.15, 0.6, 7.4, 8.3, 9.0], "r²SCAN+rVV10": [-0.24, 0.57, 7.7, 8.6, 9.2], "optB88-vdW": [-0.04, 0.71, 6.2, 7.4, 8.2], "RPBE": [0.04, 0.75, 5.9, 7.1, 7.9], "bonds_at_the_saddle": "C–H 1.34 Å", "log10_prefactor": 13.6}, {"step": "cyclo[C(CHCH2)CHCHCHCH]* → cyclo[C(CHCH)CHCHCHCH]* + H*", "rev-vdW-DF2": [0.0, 0.54, 8.7, 9.5, 10.0], "r²SCAN+rVV10": [-0.07, 0.51, 9.0, 9.7, 10.2], "optB88-vdW": [0.11, 0.64, 7.6, 8.5, 9.2], "RPBE": [0.12, 0.66, 7.4, 8.4, 9.1], "bonds_at_the_saddle": "C–H 1.61 Å", "log10_prefactor": 14.2}, {"step": "cyclo[C(CHCH)CHCHCHCH]* → cyclo[C(CHC)CHCHCHCH]* + H*", "rev-vdW-DF2": [0.0, 0.55, 8.5, 9.3, 9.9], "r²SCAN+rVV10": [-0.05, 0.56, 8.4, 9.3, 9.9], "optB88-vdW": [0.05, 0.62, 7.8, 8.8, 9.4], "RPBE": [0.02, 0.59, 8.0, 9.0, 9.6], "bonds_at_the_saddle": "C–H 1.59 Å", "log10_prefactor": 14.2}, {"step": "cyclo[C(CHC)CHCHCHCH]* → CHCHCHC(CH)CHC*", "rev-vdW-DF2": [0.55, 1.17, 0.9, 3.0, 4.5], "r²SCAN+rVV10": [0.51, 1.19, 0.7, 2.8, 4.3], "optB88-vdW": [0.66, 1.26, -0.1, 2.2, 3.8], "RPBE": [0.67, 1.26, -0.1, 2.2, 3.8], "bonds_at_the_saddle": "C–C 1.99 Å", "log10_prefactor": 13.3}, {"step": "CHCHCHC(CH)CHC* → CCHCHC(CH)CHC* + H*", "rev-vdW-DF2": [-0.14, 0.44, 9.7, 10.4, 10.8], "r²SCAN+rVV10": [-0.21, 0.41, 10.0, 10.6, 11.0], "optB88-vdW": [-0.07, 0.51, 9.0, 9.8, 10.3], "RPBE": [-0.1, 0.49, 9.2, 9.9, 10.5], "bonds_at_the_saddle": "C–H 1.59 Å", "log10_prefactor": 14.2}, {"step": "cyclo[CH2CHCHCHCHCH]* → C6H6* + H*", "rev-vdW-DF2": [-0.6, 0.34, 10.4, 10.8, 11.2], "r²SCAN+rVV10": [-0.66, 0.33, 10.4, 10.9, 11.2], "optB88-vdW": [-0.53, 0.43, 9.5, 10.1, 10.5], "RPBE": [-0.47, 0.44, 9.3, 10.0, 10.4], "bonds_at_the_saddle": "C–H 1.51 Å", "log10_prefactor": 13.8}, {"step": "CCHCHC(CH)CHC* → CCHCHC(C)CHC* + H*", "rev-vdW-DF2": [-0.15, 0.42, 10.3, 10.9, 11.3], "r²SCAN+rVV10": [-0.17, 0.44, 10.0, 10.7, 11.1], "optB88-vdW": [-0.15, 0.42, 10.2, 10.8, 11.3], "RPBE": [-0.29, 0.3, 11.5, 11.9, 12.2], "bonds_at_the_saddle": "C–H 1.59 Å", "log10_prefactor": 14.6}, {"step": "C6H6* → cyclo[CCHCHCHCHCH]* + H*", "rev-vdW-DF2": [0.63, 1.13, 3.0, 4.9, 6.2], "r²SCAN+rVV10": [0.56, 1.11, 3.2, 5.1, 6.4], "optB88-vdW": [0.72, 1.22, 2.1, 4.1, 5.5], "RPBE": [0.7, 1.21, 2.2, 4.2, 5.6], "bonds_at_the_saddle": "C–H 1.72 Å", "log10_prefactor": 14.8}, {"step": "cyclo[CCHCHCHCHCH]* → cyclo[CCCHCHCHCH]* + H*", "rev-vdW-DF2": [0.38, 1.03, 4.0, 5.8, 7.1], "r²SCAN+rVV10": [0.47, 1.14, 2.8, 4.8, 6.2], "optB88-vdW": [0.28, 0.94, 5.0, 6.6, 7.8], "RPBE": [-0.12, 0.56, 9.0, 9.9, 10.6], "bonds_at_the_saddle": "C–H 1.47 Å", "log10_prefactor": 14.8}, {"step": "cyclo[CCCHCHCHCH]* → CCHCHCHCHC*", "rev-vdW-DF2": [-0.56, 0.77, 5.6, 6.9, 7.9], "r²SCAN+rVV10": [-0.77, 0.78, 5.4, 6.8, 7.8], "optB88-vdW": [-0.36, 0.84, 4.8, 6.3, 7.3], "RPBE": [-0.05, 0.8, 5.2, 6.6, 7.6], "bonds_at_the_saddle": "C–C 1.95 Å", "log10_prefactor": 13.7}, {"step": "CCHCHCHCHC* → CCHCHCCHC* + H*", "rev-vdW-DF2": [0.15, 0.88, 6.1, 7.5, 8.4], "r²SCAN+rVV10": [0.08, 0.96, 5.3, 6.8, 7.8], "optB88-vdW": [0.28, 0.93, 5.6, 7.1, 8.1], "RPBE": [0.29, 0.82, 6.7, 8.0, 8.9], "bonds_at_the_saddle": "C–H 1.54 Å", "log10_prefactor": 15.2}, {"step": "CCHCHCCHC* → CHCCHCHC* + C*", "times": "1/3", "rev-vdW-DF2": [0.24, 1.34, -0.4, 2.0, 3.8], "r²SCAN+rVV10": [0.23, 1.43, -1.3, 1.3, 3.1], "optB88-vdW": [0.16, 1.23, 0.8, 3.0, 4.6], "RPBE": [0.08, 1.16, 1.5, 3.6, 5.1], "bonds_at_the_saddle": "C–C 2.15 Å", "log10_prefactor": 13.8}, {"step": "CHCCHCHC* → CCHCHC* + CH*", "times": "1/3", "rev-vdW-DF2": [-0.42, 0.83, 4.2, 5.6, 6.7], "r²SCAN+rVV10": [0.8, 4.5, 5.9, 6.9], "optB88-vdW": [-0.27, 0.89, 3.6, 5.1, 6.3], "RPBE": [-0.22, 0.88, 3.6, 5.2, 6.3], "bonds_at_the_saddle": "C–C 2.35 Å", "log10_prefactor": 13.0}, {"step": "CH* → C* + H*", "times": "1/3", "rev-vdW-DF2": [0.28, 1.03, 3.5, 5.2, 6.4], "r²SCAN+rVV10": [0.17, 0.98, 3.9, 5.6, 6.8], "optB88-vdW": [0.35, 1.09, 2.8, 4.6, 5.9], "RPBE": [0.37, 1.1, 2.7, 4.5, 5.9], "bonds_at_the_saddle": "C–H 1.61 Å", "log10_prefactor": 14.2}, {"step": "CCHCHCCHC* + C* → CCHCHC(C)CHC*", "times": "2/3", "rev-vdW-DF2": [-0.17, 1.01, 2.2, 4.1, 5.4], "r²SCAN+rVV10": [0.02, 1.21, 0.1, 2.4, 4.0], "optB88-vdW": [-0.27, 0.92, 3.2, 4.9, 6.2], "RPBE": [-0.36, 0.86, 3.8, 5.4, 6.6], "bonds_at_the_saddle": "C–C 2.33 Å", "log10_prefactor": 13.0}, {"step": "2 H* → H2*, with no saddle by assumption", "times": "17/3", "note": "Many starts of H2* fell apart as they relaxed on the learned potential PET-MAD, so the simulation lets it split and rejoin with no saddle, beside any path that has one. DFT didn't test that.", "reaction_energy_eV": {"rev-vdW-DF2": 0.57, "r²SCAN+rVV10": 0.62, "optB88-vdW": 0.53, "RPBE": 0.53}}, {"step": "H2* → H2(g)", "times": "17/3", "rev-vdW-DF2": [0.47, 0.47, 9.4, 10.2, 10.7], "r²SCAN+rVV10": [0.65, 0.65, 7.4, 8.6, 9.3], "optB88-vdW": [0.39, 0.39, 10.3, 10.9, 11.3], "RPBE": [0.22, 0.22, 12.0, 12.3, 12.6], "log10_prefactor": 14.3}, {"step": "Rh* → Rh(s)", "reaction_energy_eV": {"rev-vdW-DF2": -1.55, "r²SCAN+rVV10": -1.62, "optB88-vdW": -1.47, "RPBE": -1.36}}]}, {"dose": "N2H4", "sum": "5/3 CCHCHC(C)CHC* + 1/3 CCHCHC* + 13/2 N2H4(g) → 13 HCN(g) + 28/3 H2(g)", "steps": [{"step": "CCHCHC(C)CHC* → CCHCHCCHC* + C*", "times": "5/3", "rev-vdW-DF2": [0.17, 1.19, 0.7, 2.9, 4.4], "r²SCAN+rVV10": [-0.02, 1.19, 0.7, 2.8, 4.4], "optB88-vdW": [0.27, 1.19, 0.7, 2.9, 4.4], "RPBE": [0.36, 1.22, 0.4, 2.6, 4.1], "bonds_at_the_saddle": "C–C 2.33 Å", "log10_prefactor": 13.3}, {"step": "CCHCHCCHC* → CHCCHCHC* + C*", "times": "5/3", "values": "as above"}, {"step": "CHCCHCHC* → CCHCHC* + CH*", "times": "5/3", "values": "as above"}, {"step": "CCHCHC* → CHCHC* + C*", "times": "2", "rev-vdW-DF2": [0.54, 1.53, -2.7, 0.0, 2.0], "r²SCAN+rVV10": [0.39, 1.54, -2.8, 0.0, 1.9], "optB88-vdW": [0.56, 1.56, -3.1, -0.3, 1.7], "RPBE": [0.59, 1.58, -3.3, -0.4, 1.6], "bonds_at_the_saddle": "C–C 2.08 Å", "log10_prefactor": 13.5}, {"step": "N2H4(g) → N2H4*", "times": "13/2", "rev-vdW-DF2": [-1.56, 0.0, 5.2, 5.1, 5.1], "r²SCAN+rVV10": [-1.76, 0.0, 5.2, 5.1, 5.1], "optB88-vdW": [-1.52, 0.0, 5.2, 5.1, 5.1], "RPBE": [-0.6, 0.0, 5.2, 5.1, 5.1]}, {"step": "CHCHC* → CCHC* + H*", "times": "2", "rev-vdW-DF2": [0.23, 0.75, 6.4, 7.6, 8.4], "r²SCAN+rVV10": [0.19, 0.75, 6.4, 7.6, 8.4], "optB88-vdW": [0.32, 0.84, 5.5, 6.8, 7.8], "RPBE": [0.29, 0.81, 5.8, 7.1, 8.0], "bonds_at_the_saddle": "C–H 1.63 Å", "log10_prefactor": 14.2}, {"step": "CCHC* → CHC* + C*", "times": "2", "rev-vdW-DF2": [-0.02, 1.13, 2.1, 4.2, 5.6], "r²SCAN+rVV10": [-0.18, 1.13, 2.2, 4.2, 5.6], "optB88-vdW": [0.04, 1.13, 2.2, 4.2, 5.6], "RPBE": [0.07, 1.18, 1.6, 3.7, 5.2], "bonds_at_the_saddle": "C–C 2.15 Å", "log10_prefactor": 14.1}, {"step": "N2H4* → 2 NH2*", "times": "13/2", "rev-vdW-DF2": [-1.3, 0.39, 9.8, 10.4, 10.8], "r²SCAN+rVV10": [-1.44, 0.49, 8.8, 9.5, 10.1], "optB88-vdW": [-1.33, 0.33, 10.4, 10.9, 11.2], "RPBE": [-1.26, 0.33, 10.4, 10.9, 11.2], "bonds_at_the_saddle": "N–N 2.05 Å", "log10_prefactor": 13.8}, {"step": "CHC* → CH* + C*", "times": "2", "rev-vdW-DF2": [-0.45, 0.87, 3.6, 5.2, 6.3], "r²SCAN+rVV10": [-0.57, 0.85, 3.9, 5.4, 6.5], "optB88-vdW": [-0.45, 0.86, 3.7, 5.2, 6.3], "RPBE": [-0.42, 0.87, 3.6, 5.1, 6.3], "bonds_at_the_saddle": "C–C 2.29 Å", "log10_prefactor": 12.8}, {"step": "NH2* → NH* + H*", "times": "13", "rev-vdW-DF2": [-0.28, 0.91, 5.2, 6.6, 7.6], "r²SCAN+rVV10": [-0.34, 0.91, 5.1, 6.5, 7.6], "optB88-vdW": [-0.22, 0.98, 4.4, 6.0, 7.1], "RPBE": [-0.19, 1.01, 4.0, 5.7, 6.8], "bonds_at_the_saddle": "N–H 1.41 Å", "log10_prefactor": 14.6}, {"step": "CH* → C* + H*", "times": "11/3", "values": "as above"}, {"step": "NH* → H* + N*", "times": "13", "rev-vdW-DF2": [0.08, 1.17, 2.4, 4.3, 5.7], "r²SCAN+rVV10": [-0.01, 1.18, 2.2, 4.2, 5.6], "optB88-vdW": [0.15, 1.23, 1.8, 3.8, 5.3], "RPBE": [0.13, 1.2, 2.0, 4.0, 5.4], "bonds_at_the_saddle": "N–H 1.46 Å", "log10_prefactor": 14.6}, {"step": "C* + N* → CN*", "times": "13", "rev-vdW-DF2": [0.47, 1.88, -6.2, -2.8, -0.4], "r²SCAN+rVV10": [0.58, 2.05, -8.1, -4.3, -1.6], "optB88-vdW": [0.36, 1.87, -6.2, -2.8, -0.3], "RPBE": [0.3, 1.81, -5.5, -2.2, 0.2], "bonds_at_the_saddle": "C–N 1.84 Å", "log10_prefactor": 13.7}, {"step": "CN* + H* → HCN*", "times": "13", "rev-vdW-DF2": [-0.02, 0.82, 4.6, 6.1, 7.2], "r²SCAN+rVV10": [0.11, 0.87, 4.0, 5.6, 6.8], "optB88-vdW": [-0.05, 0.84, 4.4, 5.9, 7.0], "RPBE": [-0.04, 0.81, 4.6, 6.1, 7.2], "bonds_at_the_saddle": "C–H 1.44 Å", "log10_prefactor": 13.3}, {"step": "HCN* → HCN(g)", "times": "13", "rev-vdW-DF2": [1.53, 1.53, 0.9, 3.6, 5.5], "r²SCAN+rVV10": [1.79, 1.79, -1.9, 1.4, 3.6], "optB88-vdW": [1.42, 1.42, 2.1, 4.7, 6.4], "RPBE": [0.79, 0.79, 8.8, 10.2, 11.1], "log10_prefactor": 17.1}, {"step": "2 H* → H2*", "times": "28/3", "rev-vdW-DF2": [0.57, 0.59, 7.6, 8.9, 9.8], "r²SCAN+rVV10": [0.62, 0.63, 7.1, 8.5, 9.4], "optB88-vdW": [0.53, 0.57, 8.1, 9.3, 10.1], "RPBE": [0.53, 0.55, 8.1, 9.3, 10.1], "bonds_at_the_saddle": "H–H 1.17 Å", "log10_prefactor": 14.1}, {"step": "H2* → H2(g)", "times": "28/3", "values": "as above"}]}]}, "competing_reactions": {"fastest_steps_of_each_reactant_and_ligand": {"Rh(EtCp)(chd)*": [{"step": "Rh(EtCp)(chd)* → Rh(cyclo[C(CHCH3)CHCHCHCH])(chd)* + H*", "values": "as above"}, {"step": "Rh(EtCp)(chd)* → Rh(chd)* + (EtCp)*", "note": "Its top isn't a converged saddle, but is held where a learned potential's was.", "rev-vdW-DF2": [-2.06, 0.37, 9.2, 9.7, 10.2], "r²SCAN+rVV10": [-2.21, 0.36, 9.2, 9.8, 10.2], "optB88-vdW": [-2.06, 0.36, 9.2, 9.8, 10.2], "RPBE": [-1.63, 0.64, 6.2, 7.3, 8.1], "log10_prefactor": 13.0}, {"step": "Rh(EtCp)(chd)* → Rh(cyclo[CH2CHCHCHCHCH])(EtCp)* + H*", "rev-vdW-DF2": [-2.26, 0.77, 6.1, 7.3, 8.2], "r²SCAN+rVV10": [-2.59, 0.81, 5.6, 6.9, 7.8], "optB88-vdW": [-2.11, 0.76, 6.1, 7.3, 8.2], "RPBE": [-0.92, 7.7, 8.7, 9.3], "bonds_at_the_saddle": "C–H 1.48 Å", "log10_prefactor": 14.0}, {"step": "Rh(EtCp)(chd)* → Rh(EtCp)(chd)(g)", "rev-vdW-DF2": [1.5, 1.5, 1.8, 4.5, 6.4], "r²SCAN+rVV10": [1.91, 1.91, -2.6, 0.9, 3.3], "optB88-vdW": [1.52, 1.52, 1.6, 4.4, 6.3], "RPBE": [-0.54, 0.0, 13.0, 13.1, 13.1], "log10_prefactor": 17.7}], "N2H4*": [{"step": "N2H4* → 2 NH2*", "values": "as above"}, {"step": "N2H4* → NH2NH* + H*", "rev-vdW-DF2": [-0.4, 0.83, 5.9, 7.1, 8.0], "r²SCAN+rVV10": [-0.5, 0.88, 5.4, 6.7, 7.6], "optB88-vdW": [-0.35, 0.86, 5.7, 6.9, 7.8], "RPBE": [-0.28, 0.88, 5.5, 6.7, 7.6], "bonds_at_the_saddle": "N–H 1.57 Å", "log10_prefactor": 14.4}, {"step": "N2H4* → N2H4(g)", "rev-vdW-DF2": [1.56, 1.56, 1.1, 3.8, 5.7], "r²SCAN+rVV10": [1.76, 1.76, -1.0, 2.1, 4.2], "optB88-vdW": [1.52, 1.52, 1.6, 4.2, 6.0], "RPBE": [0.6, 0.6, 11.4, 12.3, 12.9], "log10_prefactor": 17.6}], "(EtCp)*": [{"step": "(EtCp)* → cyclo[C(CHCH3)CHCHCHCH]* + H*", "rev-vdW-DF2": [-0.46, 0.34, 10.3, 10.8, 11.2], "r²SCAN+rVV10": [-0.56, 0.31, 10.7, 11.1, 11.4], "optB88-vdW": [-0.39, 0.43, 9.4, 10.1, 10.5], "RPBE": [-0.27, 0.48, 8.9, 9.7, 10.2], "bonds_at_the_saddle": "C–H 1.42 Å", "log10_prefactor": 13.8}], "chd*": [{"step": "chd* → cyclo[CH2CHCHCHCHCH]* + H*", "rev-vdW-DF2": [-0.62, 0.29, 10.2, 10.7, 11.1], "r²SCAN+rVV10": [-0.73, 0.28, 10.3, 10.8, 11.1], "optB88-vdW": [-0.52, 0.32, 9.9, 10.4, 10.8], "RPBE": [-0.45, 0.31, 10.0, 10.5, 10.9], "bonds_at_the_saddle": "C–H 1.14 Å", "log10_prefactor": 13.3}, {"step": "chd* → chd(g)", "rev-vdW-DF2": [2.4, 2.4, -7.2, -2.7, 0.4], "r²SCAN+rVV10": [2.81, 2.81, -11.5, -6.3, -2.7], "optB88-vdW": [2.3, 2.3, -6.1, -1.9, 1.1], "RPBE": [0.7, 0.7, 11.0, 12.2, 13.1], "log10_prefactor": 18.4}]}, "the_precursor_alone": {"about": "One dose and purge of the precursor on the clean face at 400 °C, in rev-vdW-DF2's simulation.", "gases_given_off_less_taken_up_per_nm2": {"H2(g)": 8.4, "Rh(EtCp)(chd)(g)": -1.6, "C6H6(g)": 0.23, "chd(g)": 0.022}, "left_on_each_nm2": {"CCHCHC(C)CHC*": 2.4, "CCHCHC*": 0.47}, "one_of_its_routes": "Rh(EtCp)(chd)(g) → Rh(s) + C6H6(g) + CCHCHC(C)CHC* + 4 H2(g)", "steps": [{"step": "Rh(EtCp)(chd)(g) → Rh(EtCp)(chd)*", "values": "as above"}, {"step": "Rh(EtCp)(chd)* → Rh(cyclo[C(CHCH3)CHCHCHCH])(chd)* + H*", "values": "as above"}, {"step": "Rh(cyclo[C(CHCH3)CHCHCHCH])(chd)* → Rh(chd)* + cyclo[C(CHCH3)CHCHCHCH]*", "values": "as above"}, {"step": "Rh(chd)* → Rh(cyclo[CH2CHCHCHCHCH])* + H*", "values": "as above"}, {"step": "Rh(cyclo[CH2CHCHCHCHCH])* → Rh* + cyclo[CH2CHCHCHCHCH]*", "values": "as above"}, {"step": "cyclo[C(CHCH3)CHCHCHCH]* → cyclo[C(CHCH2)CHCHCHCH]* + H*", "values": "as above"}, {"step": "cyclo[C(CHCH2)CHCHCHCH]* → cyclo[C(CHCH)CHCHCHCH]* + H*", "values": "as above"}, {"step": "cyclo[C(CHCH)CHCHCHCH]* → cyclo[C(CHC)CHCHCHCH]* + H*", "values": "as above"}, {"step": "cyclo[C(CHC)CHCHCHCH]* → CHCHCHC(CH)CHC*", "values": "as above"}, {"step": "CHCHCHC(CH)CHC* → CCHCHC(CH)CHC* + H*", "values": "as above"}, {"step": "cyclo[CH2CHCHCHCHCH]* → C6H6* + H*", "values": "as above"}, {"step": "CCHCHC(CH)CHC* → CCHCHC(C)CHC* + H*", "values": "as above"}, {"step": "C6H6* → C6H6(g)", "rev-vdW-DF2": [2.39, 2.39, -7.8, -3.4, -0.4], "r²SCAN+rVV10": [2.81, 2.81, -12.3, -7.1, -3.5], "optB88-vdW": [2.21, 2.21, -5.9, -1.8, 1.0], "RPBE": [11.1, 12.2, 13.0], "log10_prefactor": 17.6}, {"step": "2 H* → H2*, with no saddle by assumption", "times": "4", "values": "as above"}, {"step": "H2* → H2(g)", "times": "4", "values": "as above"}, {"step": "Rh* → Rh(s)", "values": "as above"}]}, "by_thermodynamics": {"about": "Each reactant's most favourable overall reaction by itself or with the film, whatever its rate, among the calculated solids and this network's gases, by rev-vdW-DF2's free energy at 300 °C.", "Rh(EtCp)(chd)": {"reaction": "Rh(EtCp)(chd)(g) → Rh(s) + 35/4 C(s) + 17/4 CH4(g)", "electronic energy, and free energy at 200, 300 and 400 °C with each gas at 1 bar, in eV": {"rev-vdW-DF2": [-5.1, -7.24, -7.64, -8.02], "r²SCAN+rVV10": [-5.25, -7.4, -7.79, -8.17], "optB88-vdW": [-5.29, -7.44, -7.83, -8.21], "RPBE": [-4.25, -6.39, -6.79, -7.17]}, "agreement": "The functionals agree on the sign at 300 °C, where they differ by up to 1.04 eV, or 14% of its mean size."}, "N2H4": {"reaction": "N2H4(g) → 2 H2(g) + N2(g)", "electronic energy, and free energy at 200, 300 and 400 °C with each gas at 1 bar, in eV": {"rev-vdW-DF2": [-0.21, -1.88, -2.13, -2.38], "r²SCAN+rVV10": [-0.06, -1.73, -1.98, -2.23], "optB88-vdW": [-0.34, -2.0, -2.25, -2.51], "RPBE": [-0.4, -2.07, -2.32, -2.57]}, "agreement": "The functionals agree on the sign at 300 °C, where they differ by up to 0.34 eV, or 16% of its mean size."}}, "decomposition_in_the_gas": {"method": "Single points in Gaussian bases in our DFT code, on PBE0-D3(BJ) structures, for the single steps that a search with the learned potential OrbMol-v2 found likeliest. Saddles have transition-state theory's rates, and bonds that break without one a ceiling, from rejoining at every collision. The rates are for 10 Pa of the vapour in 100 Pa of N2, and are forward ones alone, so less is lost where the products rejoin. Surfaces, chains and routes of several steps aren't counted, and can be far faster. Against 5 measured rates of silanes' and aluminium alkyls' eliminations at high pressure, the rates were off by a mean factor of 18.1 in ωB97M-V, 19.8 in PBE0-D3(BJ) and 86.0 in r²SCAN-D4. As free-energy barriers, in ωB97M-V, 8 differences between them of over 0.2 eV (0.68 on average) were 29% off, and 100% had the right sign. So ωB97M-V missed our pass mark (tenfold, with differences under 50% off and 85% right in sign). No transition metal's rate was checked, nor the slowing at low pressure. These rates aren't in the simulation.", "Rh(EtCp)(chd)": {"fastest_at_400_°C": "Rh(EtCp)(chd) → Rh(EtCp) + chd", "doubts": ["A cyclic diene can pass its hydrogens to the metal and on to another ligand, or lose them as H2, in several steps, which the total lacks.", "Some of these results are doubtful; see the notes after them."], "log10 of a ceiling on the calculated channels' forward rate per second at 200, 300 and 400 °C": {"ωB97M-V": [-13.1, -7.1, -2.9], "PBE0-D3(BJ)": [-15.3, -8.9, -4.4], "r²SCAN-D4": [-17.5, -10.7, -6.0], "ωB97M(2)": [-20.3, -13.0, -7.9], "CCSD(T)": [-18.8, -11.8, -6.9]}, "notes_on_the_results": {"doubts": ["The fastest channel, Rh(EtCp)(chd) → Rh(EtCp) + chd, needs a change of spin, so its real rate may be lower by many powers of ten.", "ωB97M-V's energy of Rh(EtCp)(chd) → Rh(EtCp) + chd is 52 kJ/mol below CCSD(T)'s 373 (both electronic), so the main value is unsure."]}}, "N2H4": {"fastest_at_400_°C": "N2H4 → 2 NH2", "doubts": ["The total lacks N2H4 → NHNH + H2, which has no rate but may be faster."], "log10 of a ceiling on the calculated channels' forward rate per second at 200, 300 and 400 °C": {"ωB97M-V": [-16.7, -11.6, -8.0], "PBE0-D3(BJ)": [-16.1, -11.1, -7.6], "r²SCAN-D4": [-13.5, -9.0, -5.9], "ωB97M(2)": [-16.8, -11.7, -8.1], "CCSD(T)": [-15.6, -10.7, -7.3]}}}}, "simulated_growth": {"about": "Simulated every 25 °C. Growth is the metal's atoms a nm² in the last cycle, and counts from 0.15. It's unlimited, as in chemical vapour deposition, if it's over 30 or if a dose of the precursor by itself still deposits over a quarter as much after 200 to 1,900 s of it, on the shared steps, which lack any traps or routes that this cycle's add. That deposit may then still be changing, by tenfold or more. What one reactant deposits otherwise is named at about that share, and etching is a net loss of the metal. Such rates assume an endless supply of gas. Self-limited growth needn't be saturated, since the cycle may clear the residues that stop a reactant by itself. A window is where growth is self-limited, the metal's share of the deposit is within 9 at.% of the film's, the precursor doesn't go on depositing with its residues, and no foreign solid is named. One is named only if it's favoured at the end of every dose (in unlimited growth, of the precursor's), among the elements and the incomplete set of compounds, nearly all binary, that were calculated. The face also has to hold over one atom a nm² of each of its foreign elements, even if only in whole ligands, so a solid may be favoured within a window too. Of several, the one that gains most for each of its atoms is named, though another may be more stable. All four functionals put every checked deposition from a halide, a carbonyl or RuO4 too far uphill, by about half of its enthalpy's mean size, so a lack of growth, or etching, may be false even where they agree.", "doubt": "The precursor's carbon has no sink in the model's main runs, so any that stays shuts the face, and limits the growth by assumption. A lack of deposition by the precursor alone, or a window's upper end, is therefore no sign that it's stable. In the other limit, if its carbon can also become graphite with no barrier, which may be too easy, the precursor alone first goes on depositing at 325 °C in rev-vdW-DF2. Only bare C atoms and chains become graphite, so any other fragments can jam the face, and delay that by over 100 K. Whether rev-vdW-DF2 has a window rests on which adsorbates are assumed to crowd each other.", "rev-vdW-DF2": {"outcomes": {"50 to 325 °C": "no growth of Rh, with solid C favoured", "350 to 650 °C": "self-limited growth"}, "°C": [100, 150, 200, 250, 300, 350, 400], "Rh in a cycle": [0, 0, 0, 0, 0.0057, 1.7, 1.6], "Rh from the precursor alone, with no sink for its carbon": [0, 0, 0, 0, 0, 0, 0], "Rh from the precursor alone, if its residues can form solids, and its carbon graphite, with no barrier": [0, 0, 0, 0.007, 0, 3.3, 6.0], "C left in broken ligands by its first dose": [18, 18, 19, 19, 19, 19, 19], "at_325_°C_where_the_cycles_give_no_growth": {"left_on_each_nm2": {"N*": 6.4, "CCHCHC*": 3.0, "CCHCHC(C)CHC*": 0.85}, "most_limiting_step": "C* + N* → CN*, in the dose and purge of N2H4. Its barrier on the bare face is 1.88 eV. Made ten times faster both ways, it raises the growth a few cycles later from 0.029 to 1.9, the most of 44 tried that pile up no residue. Over the last 20 of 200 more cycles the mean growth is 1.9 with that haste, and 0.029 without."}}, "r²SCAN+rVV10": {"outcomes": {"50 to 350 °C": "no growth of Rh, with solid C favoured", "375 to 650 °C": "self-limited growth"}, "°C": [100, 150, 200, 250, 300, 350, 400], "Rh in a cycle": [0, 0, 0, 0, 0, 0.044, 2.0], "Rh from the precursor alone, with no sink for its carbon": [0, 0, 0, 0, 0, 0, 0], "Rh from the precursor alone, if its residues can form solids, and its carbon graphite, with no barrier": [0, 0, 0, 0, 0.017, 3.3, 3.7], "C left in broken ligands by its first dose": [19, 20, 20, 20, 20, 20, 20], "at_350_°C_where_the_cycles_give_no_growth": {"left_on_each_nm2": {"N*": 6.9, "CCHCHC*": 3.8, "CCHCHC(C)CHC*": 0.33, "CN*": 0.052}, "most_limiting_step": "C* + N* → CN*, in the dose and purge of N2H4. Its barrier on the bare face is 2.05 eV. Made ten times faster both ways, it raises the growth a few cycles later from 0.044 to 2.5, the most of 41 tried that pile up no residue. Over the last 20 of 200 more cycles the mean growth is 2.5 with that haste, and 0.044 without."}}, "optB88-vdW": {"outcomes": {"50 to 300 °C": "no growth of Rh, with solid C favoured", "325 to 650 °C": "self-limited growth"}, "°C": [100, 150, 200, 250, 300, 350, 400], "Rh in a cycle": [0, 0, 0, 0, 0, 1.7, 1.5], "Rh from the precursor alone, with no sink for its carbon": [0, 0, 0, 0, 0, 0, 0], "Rh from the precursor alone, if its residues can form solids, and its carbon graphite, with no barrier": [0, 0, 0, 0, 0, 3.4, 5.8], "C left in broken ligands by its first dose": [18, 18, 18, 18, 18, 18, 18], "at_300_°C_where_the_cycles_give_no_growth": {"left_on_each_nm2": {"N*": 7.0, "CCHCHC(C)CHC*": 1.9, "CCHCHC*": 1.2}, "most_limiting_step": "C* + N* → CN*, in the dose and purge of N2H4. Its barrier on the bare face is 1.87 eV. Made ten times faster both ways, it raises the growth a few cycles later from 0.0034 to 1.8, the most of 43 tried that pile up no residue. Over the last 20 of 200 more cycles the mean growth is 1.8 with that haste, and 0.0029 without."}}, "RPBE": {"outcomes": {"50 to 650 °C": "no growth of Rh"}, "°C": [100, 150, 200, 250, 300, 350, 400], "Rh in a cycle": [0, 0, 0, 0, 0, 0, 0], "Rh from the precursor alone, with no sink for its carbon": [0, 0, 0, 0, 0, 0, 0], "Rh from the precursor alone, if its residues can form solids, and its carbon graphite, with no barrier": [0, 0, 0, 0, 0, 0, 0], "C left in broken ligands by its first dose": [0, 0, 0, 0, 0, 0, 0], "at_400_°C_where_the_cycles_give_no_growth": {"left_on_each_nm2": {"N*": 4.6}, "most_limiting_step": "Rh(EtCp)(chd)* → Rh(cyclo[C(CHCH3)CHCHCHCH])(chd)* + H*, in the dose and purge of Rh(EtCp)(chd). Its barrier on the bare face is 0.55 eV. Made ten times faster both ways, it raises the growth a few cycles later from 1.8e-07 to 1.3e-06, the most of 53 tried that pile up no residue. Over the last 20 of 200 more cycles the mean growth is 1.3e-06 with that haste, and 1.8e-07 without."}}, "rev-vdW-DF2, if every adsorbate crowds every other": {"50 to 400 °C": "no growth of Rh, with solid C favoured", "425 to 450 °C": "self-limited growth, with solid C favoured", "475 to 650 °C": "self-limited growth"}}, "one_simulated_cycle": {"about": "Cycle 3 of rev-vdW-DF2's simulation at 375 °C, on each nm². Only the largest amounts are given.", "doses": [{"dose": "Rh(EtCp)(chd)", "gases_given_off_less_taken_up": {"H2(g)": 8.6, "Rh(EtCp)(chd)(g)": -1.6, "C6H6(g)": 0.4, "HCN(g)": 0.14, "N2(g)": 0.13, "chd(g)": 0.02}, "left_after_its_purge": {"N*": 4.9, "CCHCHC(C)CHC*": 2.4, "CCHCHC*": 0.46, "CN*": 0.086}}, {"dose": "N2H4", "gases_given_off_less_taken_up": {"H2(g)": 1900, "N2H4(g)": -1100, "N2(g)": 800, "NHNH(g)": 300, "HCN(g)": 19, "NH3(g)": 0.42}, "left_after_its_purge": {"N*": 5.4}}]}, "simulated_window_up_to_400_°C": {"rev-vdW-DF2": "350 to 400 °C", "r²SCAN+rVV10": "375 to 400 °C", "optB88-vdW": "325 to 400 °C", "RPBE": "none", "agreement": "The functionals disagree on whether there is one.", "rev-vdW-DF2, if every adsorbate crowds every other": "none", "what the precursor's own deposition leaves of each window if its carbon can also become graphite with no barrier": {"rev-vdW-DF2": "none", "r²SCAN+rVV10": "none", "optB88-vdW": "none"}, "caveat": "Within rev-vdW-DF2's window, a long dose of the precursor by itself favours solid C. It might go on decomposing on that solid, which the model can't show, so a real window may end far lower.", "solids_within_a_cycle": "At 375 °C rev-vdW-DF2 favours solid C after Rh(EtCp)(chd), by 0.82 eV an atom. The model keeps such atoms on top, for another dose to remove, so a real film may be less pure, or that solid."}}